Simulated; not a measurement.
{"formula": "Pb3Zr2TiO9", "space_group": "Cm", "property": "Bader charges", "method": {"name": "r²SCAN, with Bader's analysis of the density", "program": "our DFT code", "known_error": "In our tests on over 100 crystals, our DFT code's and VASP's mean charges of an element differed by 0.01 e in the median, and by about 0.3 e at most, in perchlorates, where our DFT code's match a calculation with all the electrons."}, "notes": ["Sites are numbered by element in the order of the structure's list, and are given only where an element's atoms differ by 0.05 e or more.", "A Bader charge is not an oxidation state: in a salt it's usually smaller, and in an alloy it also counts how the atoms share the space.", "Our own script averages the atoms' charges, and gives any maximum of the density on a bond between two like atoms of a non-metal or metalloid to those atoms.", "The values leave out spin–orbit coupling.", "The remaining notes are on the crystal's structure and ground state.", "In a wide-gap oxide of Ti, V, Nb, Ta, Mo or W, the gap in r²SCAN is typically 0 to 15% below the measured edge of absorption, by our tests.", "With spin–orbit coupling a gap in r²SCAN is usually too narrow, so it needn't be nearer the real one than the gap without."], "values": {"mean_charges_e": {"Pb": 1.39, "Zr": 2.66, "Ti": 2.31, "O": -1.31}, "charges_of_unlike_sites_e": {"O1": -1.2, "O2": -1.34, "O3": -1.32, "O4": -1.34, "O5": -1.3}, "mean_basin_volumes_Å3": {"Pb": 20.9, "Zr": 10.1, "Ti": 7.1, "O": 13.4}}, "structure": {"cell": {"a": 5.765, "b": 17.286, "c": 4.225, "beta": 90.87}, "sites": [["Pb", "2a", 0, 0, 0], ["Pb", "4b", -0.0113, 0.3424, -0.0102], ["Zr", "4b", 0.0229, 0.166, 0.4331], ["Ti", "2a", 0.5265, 0, 0.453], ["O", "2a", 0.5393, 0, 0.8726], ["O", "4b", 0.0571, 0.1599, 0.9064], ["O", "4b", 0.2774, 0.4212, 0.3702], ["O", "4b", 0.3041, 0.2434, 0.3782], ["O", "4b", 0.299, 0.0799, 0.3712]], "relaxed_in": "r²SCAN", "starting_structure": "a calculated one from the Materials Project"}, "ground_state": {"method": "r²SCAN", "program": "our DFT code", "energy_above_hull_meV_per_atom": 27, "magnetic_order": "none"}, "run_times": {"this_property": ["Our DFT code, r²SCAN single point with Bader charges (15 atoms, 216 k-points): 23 s on 16 vCPUs (AMD EPYC)."]}}